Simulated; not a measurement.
{"formula": "Sn2O3", "space_group": "R-3", "property": "point defect", "of": {"defect": "O vacancy"}, "method": {"name": "HSE06 supercell at one k-point, with the atoms held where r²SCAN+rVV10 left them after a search in PBEsol, and corrected for its size", "program": "VASP 6.6.1, with our DFT code for the band gap and the permittivities, and pydefect 0.10.1 for the correction", "known_error": "Seven anion vacancies' levels were 0.5 eV from measured ones on average."}, "notes": ["Charges from +2 to −4 were calculated, in a supercell of 60 atoms whose images lie 10.6 Å apart. There, at one mean-value k-point, away from Γ, VASP relaxed 17 defect structures with PBEsol, and then, with r²SCAN+rVV10, the best at each charge that the defect held. A relaxation stops, often at its first step in the second functional, once it is predicted to gain under 4 meV more in the first or 8 meV in the second, and that gain is counted. One that runs out of steps may have up to 50 meV left. The size correction (after Kumagai and Oba) uses a static permittivity of 7.6 to 10.1 by axis.", "VASP then ran HSE06 on six of the defect's structures and on the perfect cell, with the atoms held. Those are the states that were stable in r²SCAN or might become so, and the hybrid hasn't tested any other charge. The valence-band top is the perfect cell's highest level, moved by r²SCAN's step from its k-point to the true top, and the gap of 3.2 eV is HSE06's by our DFT code. These values leave out spin–orbit coupling, which hardly changes the ground state's gap.", "The remaining notes are on the crystal's structure and ground state.", "The gap in r²SCAN+rVV10 is typically 20 to 30% too narrow, by our tests."], "caution": "Some of these results are doubtful; see the notes after them.", "values": {"host_band_gap_eV": 3.21, "stable_charges": [2, 0, -1, -2], "further_charges_may_be_stable": true, "transition_levels": [{"charges": "+2/0", "above_valence_band_eV": 0.52, "below_conduction_band_eV": 2.69}, {"charges": "0/-1", "above_valence_band_eV": 2.39, "below_conduction_band_eV": 0.83}, {"charges": "-1/-2", "above_valence_band_eV": 2.6, "below_conduction_band_eV": 0.61}]}, "structure": {"cell": {"a": 5.314, "c": 20.602}, "sites": [["Sn", "6c", 0, 0, 0.1072], ["Sn", "6c", 0, 0, 0.3331], ["O", "18f", 0.0009, 0.3472, 0.0541]], "relaxed_in": "r²SCAN+rVV10", "starting_structure": "a calculated one from the Open Quantum Materials Database"}, "ground_state": {"method": "r²SCAN+rVV10", "program": "our DFT code", "energy_above_hull_meV_per_atom": 85, "magnetic_order": "none"}, "notes_on_the_results": {"notes": ["As the Fermi level rises through the gap, the defect's charge goes from +2 to 0, then −1, then −2. (+2/0) lies 0.52 eV above the valence-band top and 2.69 eV below the conduction-band bottom. It takes more than one electron at once, but there the charge +1 lies 0.03 eV higher, so near that a negative U isn't shown. (0/−1) lies 2.39 eV above the valence-band top and 0.83 eV below the conduction-band bottom. (−1/−2) lies 2.60 eV above the valence-band top and 0.61 eV below the conduction-band bottom.", "Counting from the valence-band top, the study from r²SCAN+rVV10's energies, in the same gap, has (+2/+1) at 0.33 eV; (+1/0) at 0.41 eV; (0/−1) at 2.22 eV; (−1/−2) at 2.53 eV.", "At a charge of 0, its 3 nearest Sn (at first 2.06 to 2.14 Å away) move about 0.1 Å inwards. At a charge of −1, with one unpaired electron and 59% of the atoms' spin on one Sn, its 3 nearest Sn (at first 2.06 to 2.14 Å away) move by up to 0.3 Å outwards and 0.2 Å inwards. At a charge of −2, its 3 nearest Sn (at first 2.06 to 2.14 Å away) move by 0.2 to 0.5 Å inwards, and 3 atoms have between them formed 2 Sn–Sn bonds of 3.11 Å. At a charge of +2, its 3 nearest Sn (at first 2.06 to 2.14 Å away) move by 0.3 to 0.6 Å outwards, and two Sn have formed a bond of 3.33 Å.", "The charge −1 is stable by only 0.10 eV, which is within this method's error, so it may not be stable at all. HSE06 often makes so wide a gap too narrow, by a few tenths of an eV or, in the widest, by over 2 eV, so levels may lie further from one edge or both than is given, and one just inside the true gap may be missed.", "The remaining notes are on the crystal's structure and ground state.", "Only estimates put some other structures of this formula higher, so one may still be lower. They rest partly on a stored DFT result in our DFT code's r²SCAN, shifted by a fit to the scale of our DFT code's r²SCAN+rVV10, and partly on a structure that a learned potential relaxed, and DFT didn't."]}, "run_times": {"this_property": ["Our DFT code, r²SCAN single point, 2 runs (10 atoms): 5 s (81 k-points) and 8 s (245 k-points) on 4 vCPUs (Intel Xeon).", "Our DFT code, r²SCAN single point with band energies, 4 runs (10 atoms): from 4 s (128 k-points, bands at 4 k-points) to 9 s (81 k-points, bands at 69 k-points) on 4 vCPUs, summing to 27 s.", "Our DFT code, HSE06 single point with band energies (10 atoms, 81 k-points, bands at 3 k-points): 69 s on 16 vCPUs (AMD EPYC).", "Our DFT code, r²SCAN DFPT Γ-point phonons, permittivity and Born charges with their ground state (10 atoms, 81 k-points, further k-points of its own for the field's response): 35 s on 4 vCPUs (Intel Xeon 6975P-C).", "pydefect, finite-size charge corrections, 26 runs: 1 to 3 s each on 4 vCPUs, summing to 56 s.", "Its runs, timed or not, include those on the perfect crystal, and the semilocal search for the defect's structures."]}}